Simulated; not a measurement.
{"formula": "Mn3PaSe6", "space_group": "R3", "property": "relaxed structure and formation energy", "method": {"name": "r²SCAN", "program": "dft", "known_error": "On compounds of Pa to Cm in our tests, with or without rVV10, it missed over 50 measured formation enthalpies by 0.07 to 0.08 eV per atom and 147 volumes by 2.2% on average. Its competing phases and elements may have used any of our builds. Put on one zero, their energies agreed within 0.13 meV per atom in nine of ten, but about one magnetic run in fifty ended in another state."}, "notes": ["A learned potential took the relaxation's first steps, and DFT finished it. No distortion of lower symmetry was looked for, except any that an order of spins or orbitals brings, so the crystal may be unstable against one.", "The values with spin–orbit coupling rest on a further run, with no atom moved and the spins started along c. All the others leave it out. With Pa to Cm we haven't tested the coupling's effect on the formation energy against measurement, and it can differ much between functionals and between programs.", "The hull is built from a list of measured and predicted phases of these elements, in the same method. Most of those were relaxed by a learned potential and then loosely by DFT, which in a few left the potential's cell as it was.", "In our tests the cohesive energies of 22 transition metals missed by 0.4 eV per atom on average, and a compound carries its elements' errors in proportion.", "In our tests the cohesive energies of Th to Cm missed by up to 1 eV per atom.", "The states at the Fermi level are averaged over about 0.1 eV.", "A label such as Mn1 counts that element's sites, in the structure's order.", "Our list of phases has no other structure of this formula, so none was compared.", "Few compounds of Pa have been made, so a missing competing phase is likelier than usual.", "A partly filled 5f shell has several states in r²SCAN, and a calculation can end in one that is up to 0.1 eV per atom above the lowest, with another gap and another ranking of the magnetic orders.", "The moments on protactinium are the spins alone, without the orbital moment, which opposes the spin and is usually as large or larger. The real moments on protactinium, and their order, may be quite different, or they may vanish.", "Protactinium has no stable isotope, so this crystal is radioactive.", "r²SCAN puts the filled 5f levels of protactinium too high and the empty ones too low, which can close a gap, and then makes its magnetic order unreliable.", "Without a U, r²SCAN can turn an insulating sulfide or selenide with moments into a metal, as r²SCAN did GaV₄S₈ in our tests, though most such metals had no gap in HSE06 either.", "r²SCAN can give a metal moments that are too large, or that the real one lacks, and can choose the wrong order."], "caution": "Some of these results are doubtful; see the notes after them.", "structure": {"cell": {"a": 6.693, "c": 18.555}, "sites": [["Mn", "3a", 0, 0, 0], ["Mn", "3a", 0, 0, 0.187], ["Mn", "3a", 0, 0, 0.4984], ["Pa", "3a", 0, 0, 0.6842], ["Se", "9b", 0.0087, 0.6567, 0.2552], ["Se", "9b", 0.0173, 0.3655, 0.7602]], "relaxed_in": "r²SCAN", "before_relaxation": {"source": "a calculated one from the Alexandria database", "space_group": "R3", "cell": {"a": 6.684, "c": 18.552}, "sites": [["Mn", "3a", 0, 0, 0], ["Mn", "3a", 0, 0, 0.1853], ["Mn", "3a", 0, 0, 0.4992], ["Pa", "3a", 0, 0, 0.6835], ["Se", "9b", 0.0069, 0.6571, 0.254], ["Se", "9b", 0.0157, 0.3681, 0.7599]]}}, "values": {"formation_energy_eV_per_atom": -1.046, "energy_above_hull_meV_per_atom": 66, "cohesive_energy_eV_per_atom": 4.17, "band_gap_eV": 0.0, "states_at_fermi_level_per_eV_per_atom": 0.38, "unenhanced_sommerfeld_coefficient_mJ_per_K2_per_mol_of_atoms": 0.9, "density_g_per_cm3": 6.02, "volume_Å3_per_atom": 23.99, "magnetic_order": "ferromagnetic", "kind_of_order_is_decided_in_this_method": false, "net_moment_μB_per_formula_unit": 14.0, "formation_energy_with_spin_orbit_eV_per_atom": -1.052, "band_gap_with_spin_orbit_eV": 0.0, "states_at_fermi_level_with_spin_orbit_per_eV_per_atom": 0.37, "dimensions_of_bonding": 3, "is_polar": true, "nearest_neighbours_Å": {"Mn–Se": 2.61, "Pa–Se": 2.78}, "neighbours": {"Mn1": "6 Se (3 at 2.66 and 3 at 2.70 Å) [MnSe₆ octahedron, angles 83 to 93°]", "Mn2": "6 Se (3 at 2.65 and 3 at 2.70 Å) [MnSe₆ octahedron, angles 83 to 99°]", "Mn3": "6 Se (3 at 2.61 and 3 at 2.72 Å) and 1 Pa at 3.45 Å [MnSe₆ octahedron, angles 86 to 96°]", "Pa": "6 Se at 2.78 Å and 1 Mn at 3.45 Å [PaSe₆ octahedron, angles 84 to 96°]", "Se1": "3 Mn (1 at 2.65, 1 at 2.66 and 1 at 2.72 Å) and 1 Pa at 2.78 Å", "Se2": "3 Mn (1 at 2.61 and 2 at 2.70 Å) and 1 Pa at 2.78 Å"}, "shortest_distances_of_other_pairs_Å": {"Mn–Mn": 3.47}, "lowest_mixture_of_other_formulas": [{"formula": "MnSe", "space_group": "F-43m", "share_of_atoms": 0.6, "formation_energy_eV_per_atom": -0.94, "structure_is_from": "the Materials Project"}, {"formula": "PaSe3", "space_group": "P2_1/m", "share_of_atoms": 0.4, "formation_energy_eV_per_atom": -1.369, "structure_is_by_analogy": true}], "energy_above_that_mixture_meV_per_atom": 66}, "notes_on_the_results": {"notes": ["Through its 6 Se, Mn1 shares a face with 1 Mn, edges with 3 Pa, and corners with 9 Mn (Mn–Se–Mn 126 to 136°). Through its 6 Se, Mn2 shares a face with 1 Mn, edges with 3 Mn, and corners with 3 Mn (Mn–Se–Mn 126°) and 6 Pa. Through its 6 Se, Mn3 shares a face with 1 Pa, edges with 3 Mn, and corners with 6 Mn (Mn–Se–Mn 135 to 136°) and 3 Pa. Through its 6 Se, Pa shares a face with 1 Mn, edges with 3 Mn, and corners with 9 Mn.", "The formation energy is relative to antiferromagnetic δ-Mn (lower in r²SCAN than its usual form), tetragonal Pa and trigonal Se.", "The MnSe in the mixture lies 40 meV per atom below its usual form, which is in space group Fm-3m (COD 1541251).", "The magnetic order is undecided, since the lowest states are too close to rank with confidence."]}, "run_times": {"relaxation_and_ground_state": ["The learned potential PET-OMat, first guess at the structure, which DFT may not use (10 atoms): 16 s on 4 vCPUs (Intel Xeon).", "r²SCAN single point, 9 runs (10 atoms, spin-polarised): from 26 s (50 k-points) to 63 s (162 k-points, light settings) on 4 vCPUs (Intel Xeon), summing to 6.9 min.", "r²SCAN single point, 27 runs (spin-polarised): from 7 s (10 atoms, 200 k-points, light settings) to 1.9 min (20 atoms, 100 k-points, light settings) on 16 vCPUs, summing to 26 min.", "r²SCAN relaxation, 2 runs (10 atoms, 196 k-points, spin-polarised): 38 s (7 steps) and 40 s (6 steps) on 16 vCPUs (Intel Xeon).", "r²SCAN single point with band energies, 3 runs (10 atoms, 432 k-points, spin-polarised): from 15 s (bands at 15 k-points) to 1.8 min (bands at 172 k-points) on 16 vCPUs, summing to 3.1 min.", "r²SCAN single point with density of states (10 atoms, 98 k-points, 784-point k-mesh for the density of states, spin-polarised): 17 s on 16 vCPUs (AMD EPYC).", "r²SCAN+SOC single point with density of states (10 atoms, 98 k-points, 784-point k-mesh for the density of states): 2.4 min on 16 vCPUs (Intel Xeon).", "Together these used 9.2 vCPU-hours."]}}